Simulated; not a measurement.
{"formula": "Na5AuO3", "space_group": "C2/m", "property": "Mössbauer parameters", "of": {"nucleus": "197Au"}, "method": {"name": "r²SCAN", "program": "dft", "known_error": "Those of linear gold(I) were 11 to 38% too small, and those of square-planar gold(III) up to 1.9 mm/s off, most of all where the measured one is near zero."}, "notes": ["Spin–orbit coupling is left out, which can move the gradients at and beside Au. In our tests it moved some heavy elements' by next to nothing, and Bi's in Bi₂Se₃ by over half.", "The line was fitted to shifts from −1.47 to +2.45 mm/s, so one outside that range may be further off.", "The remaining notes are on the crystal's structure and ground state.", "In our tests on compounds of Rh, Ir, Pd, Pt or Au with oxygen or a halogen, the gap in r²SCAN was typically 30 to 50% narrower than HSE06's, which may itself be too wide."], "values": {"sites": {"Au": {"isomer_shift_mm_per_s": null, "quadrupole_splitting_mm_per_s": -5.91, "Vzz_1e21_V_per_m2": -55.7, "asymmetry": 0.09, "Vzz_axis": "towards a neighbouring O"}}}, "structure": {"cell": {"a": 5.674, "b": 5.835, "c": 8.489, "beta": 104.52}, "sites": [["Na", "2a", 0, 0, 0], ["Na", "8j", 0.1854, 0.2545, 0.3359], ["Au", "2b", 0, 0.5, 0], ["O", "2c", 0, 0, 0.5], ["O", "4i", 0.3712, 0, 0.2005]], "relaxed_in": "r²SCAN", "starting_structure": "a calculated one from the Alexandria database"}, "ground_state": {"method": "r²SCAN", "program": "dft", "energy_above_hull_meV_per_atom": 24, "magnetic_order": "none"}, "notes_on_the_results": {"notes": ["The parameters are for atoms at rest. Velocities are for the γ ray of 77.3 keV. The splitting has the sign of eQVzz, for the ground level's tabulated quadrupole moment Q of +547 mb (Stone, IAEA, INDC(NDS)-0833, 2021).", "At Au the isomer shift comes out as +4.68 mm/s.", "By Löwdin's projections in the DFT code, Au's d orbitals hold 9.53 electrons, and dxy + dx²−y² − (dxz + dyz)/2 − dz² is +0.44, with z along the axis of Vzz. These counts move charge from anions to cations, so they compare only between sites with like neighbours, and to about 0.03 electron. A positive imbalance makes Vzz more positive, but uneven p orbitals, which aren't counted, often outweigh it.", "The isomer shift is against a source in Pt, from the density at the nucleus by a straight line that is fitted to the measured shifts of 12 sites. It misses those by nearly a fifth of their range, so the shift isn't given as a value.", "The remaining notes are on the crystal's structure and ground state.", "The crystal's relaxation began in space group P-1 with 18 atoms in the primitive cell, and ended within 0.03 Å of the higher symmetry of space group C2/m."]}, "run_times": {"this_property": ["r²SCAN single point with electric field gradients (9 atoms, 324 k-points): 12 s on 4 vCPUs (Intel Xeon).", "r²SCAN single point (9 atoms, 324 k-points): 29 s on 4 vCPUs (Intel Xeon).", "Together these used 2.7 vCPU-minutes."]}}